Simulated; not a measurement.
{"material": "P2₁/c Co₂Al₉(101) on R-3m PdCoO₂(01-12)", "family": "joints between two conductors", "design": {"substrate": "PdCoO2", "film": "Co2Al9", "fit": 1}, "method": "One abrupt interface between two stoichiometric slabs in vacuum, at 0 K, with the film strained to the substrate. Indices are on the axes of each space group's standard setting. Each crystal was relaxed beforehand in r²SCAN+rVV10 in VASP. The learned potential PET-MAD ranked its faces and endings, and with D3 chose the arrangement, and but for magnetic metals and some other magnets set the film's thinning and inner displacements and each slab's far face, which DFT holds as they are. r²SCAN+rVV10 in our DFT code (PAW, 480 eV, dipole correction) relaxed up to 6 Å on each side of the interface, and the same atoms of each slab alone, for up to three pairs of endings. The values are those of the pair with the highest work of separation less the cost of its two cuts, which is the potential's less what the bare slabs gain in DFT.", "check_against_measurements": {"summary": "The works were compared with published values for 30 pairs. The 6 pairs of solid elements, whose values rest on estimated surface energies, were 0.27 J/m² off (root mean square), but the 24 of a metal on a carbide, nitride or boride, mostly measured as liquid drops and then raised by 28% (the median by which the solid metals' calculated surface energies exceed their liquids' measured surface tensions), were 1.3 J/m² too high on average, and their differences hardly beat predicting none (1.15 against 1.26 J/m²). The work functions of 41 faces, nearly all of elements, were 0.31 eV off, and 0.11 eV too low on average. Works between other compounds, and the distance, are unchecked. About a fifth of the library was added after this comparison: most of its magnets, ordered alloys and semimetals, every crystal of over 24 atoms, and those with Pr, Nd or a noble gas.", "properties": {"work of separation": {"bar": "missed, with an error in a change of 1.18 J/m², against a bar of 0.45 and 1.44 for predicting no change", "least_change_taken_as_resolved": "1.45 J/m²"}, "contact potential": {"bar": "missed, with an error in a change of 0.41 eV, against a bar of 0.30 and 0.82 for predicting no change", "least_change_taken_as_resolved": "0.45 eV"}}}, "warnings": ["Nothing tests how far the two crystals would react in time, or whether this interface could be grown. Other faces, endings or oxygen contents can give very different values."], "substrate": {"formula": "PdCoO2", "space_group": "R-3m", "lattice_lengths_A": [2.817, 2.817, 17.74], "face": "(01-12)", "cells_in_the_ending": 1, "outer_planes_before_relaxing": "O, PdCo at 0.5 Å, O at 1.1 Å, O at 2.4 Å", "on_the_relaxed_bare_face": "each element's outermost atom lies at a depth of 0.0 Å for O, 0.5 Å for Co and 0.6 Å for Pd", "bare_work_function_eV": 5.01}, "film": {"formula": "Co2Al9", "space_group": "P2_1/c", "lattice_lengths_A": [6.127, 6.216, 8.448], "face": "(101)", "cells_in_the_ending": 1, "outer_planes_before_relaxing": "CoAl, Al₂ at 0.4 Å, Al₂ at 0.7 Å, Al₂ at 1.1 Å", "on_the_relaxed_bare_face": "each element's outermost atom lies at a depth of 0.0 Å for Co and 0.0 Å for Al", "note": "The lattice lengths are the unstrained crystal's, and the bare levels the strained film's.", "bare_work_function_eV": 4.23}, "fit": "1 cell of Co₂Al₉(101) on 4 of PdCoO₂(01-12), with [010] along [01-1-1], in 69.1 Å² and 135 atoms; the film is strained by +3.6% and −1.3% in the plane and −0.6% along its normal", "values": {"work_of_separation_J_per_m2": 2.66, "shortest_distance_across_A": 1.8, "contact_potential_eV": -0.78}, "standard_errors": {"work_of_separation_J_per_m2": 0.02, "shortest_distance_across_A": 0.02}, "definitions": {"work_of_separation_J_per_m2": "The energy to part the interface into two relaxed slabs, with the film still strained.", "shortest_distance_across_A": "The shortest distance between an atom of the substrate and one of the film.", "contact_potential_eV": "The film's work function less the substrate's, on the bare faces that join.", "standard_errors": "Rough allowances for tied endings, a field in a slab, charge in r²SCAN's bands or a semimetal's gap on the k-mesh. They aren't statistical, and leave out the method's own error."}, "search": ["the learned potential PET-MAD, with D3's dispersion, relaxed 48 placings of 3 pairs of endings, and has a work of separation of 2.90 J/m² for this one", "PdCoO₂ ends, before relaxing and in one cell of its face, in O, PdCo at 0.5 Å, O at 1.1 Å, O at 2.4 Å", "Co₂Al₉ ends, before relaxing and in one cell of its face, in CoAl, Al₂ at 0.4 Å, Al₂ at 0.7 Å, Al₂ at 1.1 Å"], "other_endings": ["in the same DFT with Co₂Al₉ ending in Al, CoAl at 0.5 Å, Al₂ at 0.8 Å, Al₂ at 1.2 Å, which ranks 0.03 J/m² behind: contact potential −0.78 eV and work of separation 2.61 J/m², with a bare work function of 4.23 eV for Co₂Al₉ and Al–O nearest across (its joined cell's furthest atom, of Al, moved 1.05 Å)", "in the same DFT with Co₂Al₉ ending in Co, Al at 0.5 Å, CoAl at 1.0 Å, Al₂ at 1.3 Å, which ranks 0.17 J/m² behind: contact potential −0.74 eV and work of separation 2.61 J/m², with a bare work function of 4.27 eV for Co₂Al₉ and Al–O nearest across (its joined cell's furthest atom, of Al, moved 0.52 Å)", "another pair of endings ties with the first, in this ranking or in the potential's alone, so its values could have come first"], "bonding": "shortest distance across 1.80 Å (Al–O, the film's atom first); contacts within 1.17 times their covalent radii and 0.7 Å of both atoms' shortest: Al–O 5.8 per nm² at 1.80–2.09 Å, Co–O 1.4 per nm² at 1.96 Å, Co–Co 2.9 per nm² at 2.27–2.51 Å, Al–Co 2.9 per nm² at 2.39–2.55 Å, Al–Pd 11.6 per nm² at 2.47–2.79 Å", "structure": {"cell_A": [[0.0, 6.133, 0.0], [-11.268, 0.0, 0.0], [0.0, 0.0, 35.84]], "symbols": "O Co Pd O O Co Pd O O Co Pd O O Co Pd O O Co Pd O O Co Pd O O Co Pd O O Co Pd O O Co Pd O O Co Pd O O Co Pd O O Co Pd O O Co Pd O O Co Pd O O Co Pd O O Co Pd O O Co Pd O O Co Pd O O Co Pd O O Co Pd O Al Co Al Al Al Al Al Al Al Al Co Al Co Al Al Al Al Al Al Al Al Co Al Co Al Al Al Al Al Al Al Al Co Al Co Al Al Al Al Al Al Al Al Co Al Co Al Al Al Al Al Al Al Al Co", "substrate_atoms": 80, "positions_from_the_learned_potential_A": [[-7.04, 2.37, 6.55], [-8.45, 3.41, 7.1], [-7.04, 0.48, 7.12], [-7.04, 4.63, 7.54], [-8.45, 3.05, 8.9], [-7.04, 4.19, 9.4], [-8.45, 1.12, 9.43], [-8.45, 5.32, 9.94], [-7.04, 3.7, 11.24], [-8.45, 4.84, 11.76], [-7.04, 1.77, 11.76], [-7.04, 5.98, 12.29], [-8.46, 4.36, 13.59], [-7.05, 5.49, 14.1], [-8.46, 2.42, 14.11], [-8.45, 0.51, 14.65], [-7.04, 4.95, 15.92], [-8.43, 6.08, 16.53], [-7.05, 3.0, 16.51], [-6.98, 1.02, 17.07], [-4.23, 2.37, 6.55], [-5.63, 3.41, 7.1], [-4.22, 0.48, 7.12], [-4.22, 4.63, 7.54], [-5.63, 3.05, 8.9], [-4.23, 4.19, 9.4], [-5.63, 1.12, 9.43], [-5.63, 5.32, 9.94], [-4.22, 3.7, 11.24], [-5.63, 4.84, 11.76], [-4.23, 1.77, 11.76], [-4.22, 5.98, 12.28], [-5.62, 4.36, 13.59], [-4.21, 5.49, 14.1], [-5.62, 2.43, 14.12], [-5.63, 0.5, 14.61], [-4.18, 4.96, 15.9], [-5.6, 6.07, 16.43], [-4.22, 3.02, 16.63], [-4.24, 0.97, 17.16], [-1.41, 2.37, 6.55], [-2.82, 3.41, 7.1], [-1.41, 0.48, 7.12], [-1.41, 4.63, 7.54], [-2.82, 3.05, 8.9], [-1.41, 4.19, 9.4], [-2.82, 1.12, 9.43], [-2.82, 5.32, 9.94], [-1.41, 3.7, 11.24], [-2.82, 4.84, 11.76], [-1.41, 1.77, 11.76], [-1.41, 5.98, 12.3], [-2.8, 4.35, 13.59], [-1.4, 5.51, 14.14], [-2.81, 2.42, 14.14], [-2.8, 0.51, 14.7], [-1.4, 5.01, 15.98], [-2.82, 6.08, 16.57], [-1.43, 3.06, 16.58], [-1.39, 1.09, 17.3], [-9.86, 2.37, 6.55], [-11.27, 3.41, 7.1], [-9.86, 0.48, 7.12], [-9.86, 4.63, 7.54], [-11.27, 3.05, 8.9], [-9.86, 4.19, 9.4], [-11.27, 1.12, 9.43], [-11.27, 5.32, 9.94], [-9.86, 3.7, 11.24], [0.0, 4.84, 11.76], [-9.86, 1.77, 11.76], [-9.86, 5.98, 12.29], [-0.0, 4.37, 13.59], [-9.87, 5.52, 14.12], [-0.01, 2.43, 14.11], [-0.01, 0.53, 14.66], [-9.88, 5.02, 15.93], [-11.26, 6.12, 16.58], [-9.91, 3.08, 16.5], [-9.84, 1.12, 17.13], [-6.85, 3.08, 29.29], [-4.69, 2.38, 28.74], [-0.74, 1.35, 28.76], [-3.33, 0.49, 28.44], [-9.14, 2.1, 28.39], [-11.19, 3.8, 28.12], [-6.26, 0.73, 28.1], [-8.19, 4.82, 27.78], [-2.61, 3.46, 28.08], [-5.23, 4.35, 27.58], [-1.42, 5.54, 27.51], [-10.47, 0.04, 26.99], [-8.26, 0.78, 26.59], [-4.4, 2.0, 26.45], [-7.1, 2.86, 26.18], [-1.48, 1.4, 26.13], [-3.36, 5.54, 25.87], [-9.97, 2.48, 25.77], [-0.6, 4.48, 25.49], [-6.19, 5.97, 25.48], [-8.89, 5.02, 25.16], [-5.09, 3.88, 25.12], [-2.84, 3.17, 24.62], [-0.59, 2.44, 24.17], [-8.07, 1.28, 24.14], [-10.76, 0.32, 23.86], [-5.14, 1.87, 23.81], [-7.02, 3.84, 23.54], [-2.28, 0.77, 23.45], [-4.14, 4.95, 23.19], [-9.81, 3.37, 23.08], [-1.19, 4.36, 22.8], [-8.71, 5.5, 22.77], [-6.43, 0.1, 22.41], [-4.19, 0.84, 21.91], [-0.47, 1.9, 21.78], [-3.1, 2.96, 21.54], [-8.68, 1.34, 21.49], [-10.64, 5.56, 21.06], [-5.87, 2.5, 21.16], [-7.77, 4.48, 20.87], [-2.22, 5.92, 20.66], [-4.88, 5.1, 20.6], [-1.02, 3.8, 20.39], [-10.06, 3.02, 20.11], [-7.77, 2.49, 19.63], [-3.99, 1.42, 19.51], [-6.68, 0.5, 18.81], [-1.29, 1.72, 19.0], [-2.88, 3.9, 18.74], [-9.4, 0.69, 18.82], [-0.14, 4.47, 18.32], [-5.79, 3.61, 18.57], [-8.52, 4.22, 18.21], [-4.45, 5.63, 18.37]], "relaxed_positions_A": [[-7.04, 2.37, 6.55], [-8.45, 3.41, 7.1], [-7.04, 0.48, 7.12], [-7.04, 4.63, 7.54], [-8.45, 3.05, 8.9], [-7.04, 4.19, 9.4], [-8.45, 1.12, 9.43], [-8.45, 5.32, 9.94], [-7.04, 3.7, 11.24], [-8.45, 4.84, 11.76], [-7.04, 1.77, 11.76], [-7.04, 5.99, 12.28], [-8.46, 4.36, 13.58], [-7.05, 5.5, 14.1], [-8.46, 2.42, 14.1], [-8.45, 0.51, 14.64], [-7.04, 4.96, 15.89], [-8.44, 6.06, 16.53], [-7.05, 3.0, 16.46], [-7.01, 1.03, 17.07], [-4.23, 2.37, 6.55], [-5.63, 3.41, 7.1], [-4.22, 0.48, 7.12], [-4.22, 4.63, 7.54], [-5.63, 3.05, 8.9], [-4.23, 4.19, 9.4], [-5.63, 1.12, 9.43], [-5.63, 5.32, 9.94], [-4.22, 3.7, 11.24], [-5.63, 4.84, 11.76], [-4.23, 1.77, 11.76], [-4.22, 5.99, 12.29], [-5.62, 4.36, 13.58], [-4.21, 5.51, 14.11], [-5.62, 2.43, 14.1], [-5.63, 0.51, 14.61], [-4.2, 4.99, 15.93], [-5.64, 6.08, 16.43], [-4.21, 3.04, 16.68], [-4.23, 0.96, 17.29], [-1.41, 2.37, 6.55], [-2.82, 3.41, 7.1], [-1.41, 0.48, 7.12], [-1.41, 4.63, 7.54], [-2.82, 3.05, 8.9], [-1.41, 4.19, 9.4], [-2.82, 1.12, 9.43], [-2.82, 5.32, 9.94], [-1.41, 3.7, 11.24], [-2.82, 4.84, 11.76], [-1.41, 1.77, 11.76], [-1.41, 5.99, 12.3], [-2.81, 4.36, 13.6], [-1.4, 5.52, 14.14], [-2.81, 2.43, 14.15], [-2.81, 0.52, 14.7], [-1.4, 5.03, 15.97], [-2.81, 6.08, 16.59], [-1.42, 3.09, 16.58], [-1.38, 1.12, 17.29], [-9.86, 2.37, 6.55], [-11.27, 3.41, 7.1], [-9.86, 0.48, 7.12], [-9.86, 4.63, 7.54], [-11.27, 3.05, 8.9], [-9.86, 4.19, 9.4], [-11.27, 1.12, 9.43], [-11.27, 5.32, 9.94], [-9.86, 3.7, 11.24], [0.0, 4.84, 11.76], [-9.86, 1.77, 11.76], [-9.86, 5.99, 12.28], [-0.01, 4.37, 13.59], [-9.87, 5.52, 14.12], [-0.01, 2.43, 14.09], [-0.01, 0.54, 14.65], [-9.89, 5.02, 15.92], [-11.26, 6.11, 16.62], [-9.91, 3.07, 16.48], [-9.83, 1.11, 17.13], [-6.83, 2.99, 29.32], [-4.67, 2.28, 28.77], [-0.72, 1.26, 28.79], [-3.31, 0.4, 28.47], [-9.13, 2.01, 28.42], [-11.18, 3.7, 28.15], [-6.24, 0.64, 28.13], [-8.17, 4.72, 27.81], [-2.59, 3.37, 28.11], [-5.21, 4.25, 27.61], [-1.41, 5.45, 27.54], [-10.45, -0.06, 27.02], [-8.24, 0.69, 26.62], [-4.38, 1.9, 26.48], [-7.09, 2.77, 26.21], [-1.46, 1.31, 26.16], [-3.35, 5.45, 25.9], [-9.95, 2.38, 25.8], [-0.58, 4.38, 25.52], [-6.17, 5.88, 25.51], [-8.87, 4.93, 25.19], [-5.07, 3.78, 25.15], [-2.83, 3.07, 24.65], [-0.57, 2.35, 24.2], [-8.05, 1.18, 24.17], [-10.74, 0.23, 23.89], [-5.12, 1.77, 23.84], [-7.0, 3.75, 23.57], [-2.27, 0.67, 23.48], [-4.14, 4.83, 23.18], [-9.83, 3.31, 23.13], [-1.21, 4.26, 22.83], [-8.69, 5.4, 22.8], [-6.42, 0.01, 22.39], [-4.17, 0.73, 21.91], [-0.45, 1.83, 21.8], [-3.08, 2.83, 21.49], [-8.7, 1.26, 21.53], [-10.64, 5.46, 21.1], [-5.82, 2.36, 21.1], [-7.72, 4.38, 20.89], [-2.2, 5.83, 20.7], [-4.87, 5.03, 20.55], [-1.03, 3.71, 20.41], [-10.05, 2.97, 20.12], [-7.79, 2.39, 19.66], [-3.96, 1.27, 19.33], [-6.73, 0.39, 18.78], [-1.25, 1.62, 19.03], [-2.84, 3.85, 18.75], [-9.47, 0.61, 18.82], [-0.11, 4.5, 18.38], [-5.87, 3.51, 18.59], [-8.53, 4.15, 18.22], [-4.53, 5.44, 18.3]], "largest_force_eV_per_A": 0.067}, "run_times": ["structure search with the learned potential PET-MAD and D3 (135 atoms): 435 s on 16 vCPUs (AMD EPYC).", "r²SCAN+rVV10 relaxation of a slab in our DFT code, 7 runs (55 to 135 atoms): 81 to 847 s each on 16 vCPUs (AMD EPYC, Intel Xeon).", "r²SCAN+rVV10 single point of a slab in our DFT code, 7 runs (55 to 135 atoms): 60 to 705 s each on 16 vCPUs (AMD EPYC, Intel Xeon)."]}